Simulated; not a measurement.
{"formula": "Rh3P2", "space_group": "P-4m2", "property": "phonon-limited electrical resistivity", "method": {"name": "An attempt at harmonic phonons and their coupling to the electrons by linear response in r²SCAN, without spin–orbit coupling", "program": "dft", "known_error": "In our tests, several metals that have been made had an imaginary phonon in PBEsol, and of the 48 that didn't, three had one in r²SCAN."}, "values": {"resistivity_300K_microohm_cm": null}, "structure": {"cell": {"a": 3.344, "c": 6.207}, "sites": [["Rh", "1a", 0, 0, 0], ["Rh", "2g", 0, 0.5, 0.3683], ["P", "2g", 0, 0.5, 0.7442]], "relaxed_in": "r²SCAN", "starting_structure": "a calculated one from the Materials Project"}, "ground_state": {"method": "r²SCAN", "program": "dft", "energy_above_hull_meV_per_atom": 67, "magnetic_order": "none"}, "notes_on_the_results": {"notes": ["No value is given. In r²SCAN it has an imaginary harmonic phonon, of 7.9i meV at q = (0.5, 0.5, 0.5) in the reciprocal axes of the cell that is given. The crystal may distort, or be held by its atoms' own motion, or the functional may be wrong. In that phonon, Rh has 74% of the atoms' mean square displacement and P 26%. That displacement is 100% in the plane of a and b. Of the mean square motion between Rh and its nearest neighbours (P), 5% is along the bonds and the rest across them."]}, "run_times": {"this_property": ["r²SCAN single point, 2 runs (5 atoms): 7 s (128 k-points) and 26 s (1,210 k-points) on 4 vCPUs (Intel Xeon).", "r²SCAN relaxation (5 atoms, 512 k-points, 2 steps): 16 s on 4 vCPUs (Intel Xeon).", "r²SCAN DFPT electron–phonon coupling with its ground state, Boltzmann resistivity and Eliashberg equations, stopped early after an imaginary phonon (5 atoms, 486 k-points, 18-point q-mesh): 4.2 min on 16 vCPUs (Intel Xeon).", "Together these used 70 vCPU-minutes."]}}